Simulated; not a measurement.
{"formula": "Lu3SnC", "space_group": "Pm-3m", "property": "electric field gradients and quadrupole couplings", "method": {"name": "r²SCAN", "program": "dft", "known_error": "In our tests on 74 crystals, 83 quadrupole couplings of various elements lay typically 10% from the measured ones, and within 25% four times in five, though small ones can be far off."}, "notes": ["The gradients are for atoms at rest. Vzz is the tensor's principal value of largest size. A coupling is the size of eQVzz/h, for the isotope's tabulated quadrupole moment Q (Stone, IAEA, INDC(NDS)-0833, 2021).", "Spin–orbit coupling is left out, which can move the gradients at and beside Lu and Sn. In our tests it moved some heavy elements' by next to nothing, and Bi's in Bi₂Se₃ by over half."], "structure": {"cell": {"a": 4.726}, "sites": [["Lu", "3c", 0, 0.5, 0.5], ["Sn", "1a", 0, 0, 0], ["C", "1b", 0.5, 0.5, 0.5]], "relaxed_in": "r²SCAN", "starting_structure": "a calculated one from the Materials Project"}, "values": {"sites": {"Lu": {"Vzz_1e21_V_per_m2": -57.2, "asymmetry": 0.0, "Vzz_axis": "along ⟨100⟩ (towards a neighbouring C)", "isotope": "175Lu", "quadrupole_coupling_size_MHz": 4830, "highest_NQR_line_MHz": 1035}, "Sn": {"Vzz_1e21_V_per_m2": 0.0}, "C": {"Vzz_1e21_V_per_m2": 0.0}}}, "ground_state": {"method": "r²SCAN", "program": "dft", "energy_above_hull_meV_per_atom": 0, "magnetic_order": "none"}, "notes_on_the_results": {"notes": ["Among the atoms of Lu, Vzz lies along 3 different directions."]}, "run_times": {"this_property": ["r²SCAN single point with electric field gradients, 2 runs (5 atoms): 14 s (2,048 k-points) and 19 s (3,456 k-points) on 4 vCPUs (AMD EPYC)."]}}